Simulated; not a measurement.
{"formula": "MgBe2S3", "space_group": "Cc", "property": "point defect", "of": {"defect": "S vacancy", "site": ["S", "4a", 0.3583, 0.2302, 0.627]}, "method": {"name": "DD-RSH-CAM supercell at one k-point, with the atoms held where r²SCAN left them after a search in PBEsol, and corrected for its size", "program": "VASP 6.6.1, with our DFT code for the band gap and the permittivities, and pydefect 0.10.1 for the correction", "known_error": "Seven anion vacancies' levels were 0.2 eV from measured ones on average."}, "notes": ["Only the nearest neighbours are listed, so longer bonds may be left out.", "The remaining notes are on the crystal's structure and ground state.", "The gap in r²SCAN is typically 20 to 30% too narrow, by our tests."], "caution": "Some of these results are doubtful; see the notes after them.", "values": {"host_band_gap_eV": 4.88, "stable_charges": [2, 1, 0, -1, -2], "further_charges_may_be_stable": true, "transition_levels": [{"charges": "+2/+1", "above_valence_band_eV": 2.77, "below_conduction_band_eV": 2.11}, {"charges": "+1/0", "above_valence_band_eV": 3.06, "below_conduction_band_eV": 1.82}, {"charges": "0/-1", "above_valence_band_eV": 4.7, "below_conduction_band_eV": 0.18}, {"charges": "-1/-2", "above_valence_band_eV": 4.79, "below_conduction_band_eV": 0.08}]}, "structure": {"cell": {"a": 6.264, "b": 10.977, "c": 6.203, "beta": 108.31}, "sites": [["Mg", "4a", 0, 0.0883, 0], ["Be", "4a", 0.0028, 0.4168, 0.994], ["Be", "4a", 0.4956, 0.243, 0.9931], ["S", "4a", 0.3538, 0.3978, 0.0944], ["S", "4a", 0.3583, 0.2302, 0.627], ["S", "4a", 0.4072, 0.0803, 0.1303]], "relaxed_in": "r²SCAN", "starting_structure": "a calculated one from the Alexandria database"}, "ground_state": {"method": "r²SCAN", "program": "our DFT code", "energy_above_hull_meV_per_atom": 66, "magnetic_order": "none"}, "notes_on_the_results": {"notes": ["Charges from +2 to −4 were calculated, in a supercell of 48 atoms whose images lie 9.5 Å apart. There, at one mean-value k-point, away from Γ, VASP relaxed 22 defect structures with PBEsol, and then, with r²SCAN, the best at each charge that the defect held. A relaxation stops, often at its first step in the second functional, once it is predicted to gain under 4 meV more in the first or 8 meV in the second, and that gain is counted. One that runs out of steps may have up to 50 meV left. The size correction (after Kumagai and Oba) uses a static permittivity of 7.2 to 7.5 by axis. Of three sites it is on the one that is lowest at a charge of +2, by 0.07 and 0.20 eV in PBEsol. Its other charges were started only there, and on another site its levels may differ.", "VASP then ran DD-RSH-CAM on six of the defect's structures and on the perfect cell, with the atoms held. Those are the states that were stable in r²SCAN or might become so, and the hybrid hasn't tested any other charge. The valence-band top is the perfect cell's highest level, moved by r²SCAN's step from its k-point to the true top, and the gap of 4.9 eV is DD-RSH-CAM's by our DFT code. DD-RSH-CAM's share of exact exchange falls from 100% at short range to 22% at long range, which is the inverse of the crystal's electronic permittivity, and is half way between at 0.4 Å.", "As the Fermi level rises through the gap, the defect's charge seems to go from +2 to +1, then 0, then −1, then −2. (+2/+1) lies 2.77 eV above the valence-band top and 2.11 eV below the conduction-band bottom. (+1/0) lies 3.06 eV above the valence-band top and 1.82 eV below the conduction-band bottom. (0/−1) lies 4.70 eV above the valence-band top and 0.18 eV below the conduction-band bottom. (−1/−2) lies 4.79 eV above the valence-band top and 0.08 eV below the conduction-band bottom.", "Counting from the valence-band top, the study from r²SCAN's energies, in HSE06's gap of 4.1 eV, has (+2/+1) at 2.20 eV; (+1/0) at 2.57 eV. That puts (+2/+1) 1.92 eV and (+1/0) 1.55 eV below HSE06's conduction-band bottom.", "At a charge of +2, its 3 nearest Be (at first 2.14 to 2.18 Å away) move about 0.6 Å outwards, and its nearest Mg (at first 2.41 Å away) moves about 0.3 Å outwards. At a charge of +1, with one unpaired electron and 41% of the atoms' spin on one Mg and one Be, its 3 nearest Be (at first 2.14 to 2.18 Å away) move about 0.4 Å outwards, and its nearest Mg (at first 2.41 Å away) moves about 0.35 Å inwards. At a charge of 0, its 3 nearest Be (at first 2.14 to 2.18 Å away) move about 0.1 Å outwards, and its nearest Mg (at first 2.41 Å away) moves about 0.65 Å inwards. At a charge of −1, with one unpaired electron and 48% of the atoms' spin on one Be, its 3 nearest Be (at first 2.14 to 2.18 Å away) move by under 0.05 Å on average, and its nearest Mg (at first 2.41 Å away) moves about 0.9 Å inwards. At a charge of −2, one Be atom nearby moves 1.0 Å, and then has 2 S at 2.10 to 2.17 Å and 1 Be at 2.17 Å, while one other Be atom moves 0.9 Å.", "That near the conduction-band bottom, and at so high a charge, (−1/−2) may not lie in the gap at all, given the error of the correction for the cell's size.", "The study in r²SCAN has these doubts, which the hybrid hasn't tested. A separate search, for the crystal's doping limits, found this defect lower, with a formation energy at the valence-band top of 6.46 eV at a charge of −1, though perhaps on another site. So a stable charge or a level may be missing or wrong here.", "The charge −1 is stable by only 0.04 eV, which is within this method's error, so it may not be stable at all."]}, "run_times": {"this_property": ["Our DFT code, r²SCAN DFPT permittivity and Born charges with their ground state (12 atoms, 60 k-points, further k-points of its own for the field's response): 15 s on 4 vCPUs (AMD EPYC 9R45).", "Our DFT code, RPA@r²SCAN dielectric matrix at one q-point with its ground state (12 atoms, 3 k-points, 845 empty bands, 150 eV screening cutoff): 11 s on 16 vCPUs (AMD EPYC).", "Our DFT code, DD-RSH-CAM single point (12 atoms, 3×3×3 k-mesh): 21 s on 16 vCPUs (Intel Xeon).", "Our DFT code, DD-RSH-CAM's screened stand-in single point with band energies (12 atoms, 3×3×3 k-mesh, bands at 2 k-points): 39 s on 16 vCPUs (AMD EPYC).", "Our DFT code, r²SCAN single point (12 atoms, 60 k-points): 6 s on 4 vCPUs (AMD EPYC).", "Our DFT code, HSE06 single point with band energies (12 atoms, 3×3×3 k-mesh, bands at 2 k-points): 29 s on 16 vCPUs (AMD EPYC).", "Our DFT code, r²SCAN single point with band energies (12 atoms, 108 k-points, bands at 4 k-points): 7 s on 16 vCPUs (Intel Xeon).", "Our DFT code, r²SCAN DFPT Γ-point phonons, permittivity and Born charges with their ground state (12 atoms, 60 k-points, further k-points of its own for the field's response): 31 s on 16 vCPUs (Intel Xeon).", "pydefect, finite-size charge corrections, 30 runs: 1 to 3 s each on 4 vCPUs, summing to 64 s.", "Its runs, timed or not, include those on the perfect crystal, and the semilocal search for the defect's structures."]}}